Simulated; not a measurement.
{"formula": "PrPd2Al", "space_group": "Pnma", "property": "optical response and colour of a metal", "method": {"name": "r²SCAN", "program": "our DFT code", "known_error": "In our tests on 21 metals, its reflectance near 633 nm missed the measured one by 4 percentage points in the median, but by 19 to 28 in copper, TiN and AuAl₂, and in an earlier test by 38 in VN."}, "notes": ["The spectrum is that of independent particles, without local fields or spin–orbit coupling. The free electrons' damping isn't calculated, but taken as 0.1 eV. The transitions between bands are smeared by 0.1 eV, and their lifetimes, which would smooth peaks and dips, are left out.", "A reflectance is a flat surface's at normal incidence, and the colour is that of its mirror reflection in daylight. They and ε are means over polarisations. The film is free-standing and has that mean ε, and the sunlight is AM1.5G. The sphere is far smaller than the wavelength, and a value for a range is a mean over photon energy.", "The 4f electrons of Pr are held in the core, so every transition from or to them is missing.", "The lowest plasmon is taken as the first energy at which ε₁ rises through zero with an ε₂ under 2, or under 5 if that zero is sharp. The strongest peak of energy loss can lie far higher. Over 8 eV ε₁ often grazes zero, so the plasmon can be many eV wide, and another zero could have counted. Its energy hasn't been tested against measurement.", "The remaining notes are on the crystal's structure and ground state.", "Pr is calculated as trivalent, with its 4f electrons held in the core, so their moment and levels are left out. Its PAW file is pslibrary's, regenerated with an added f projector that was set by agreement with VASP."], "structure": {"cell": {"a": 7.552, "b": 7.027, "c": 5.908}, "sites": [["Pr", "4c", 0.0328, 0.25, 0.1546], ["Pd", "8d", 0.1751, 0.0534, 0.5879], ["Al", "4c", 0.3796, 0.25, 0.8451]], "relaxed_in": "r²SCAN", "starting_structure": "a calculated one from the Materials Project"}, "values": {"unscreened_plasma_energy_of_free_electrons_eV": 2.93, "least_unscreened_plasma_energy_over_polarisations_eV": 2.81, "polarisation_of_plasmon_and_onset": "along b", "lowest_plasmon_eV": 12.26, "interband_onset_eV": null, "reflectance_percent": {"450 nm": 52, "550 nm": 54, "633 nm": 56, "650 nm": 57}, "permittivity_at_633_nm": {"ε1": -2.9, "ε2": 19}, "interband_ε2": {"0.5 eV": 75, "0.75 eV": 46, "1 eV": 35, "1.25 eV": 25, "1.5 eV": 26, "2 eV": 19, "3 eV": 12, "5 eV": 6.0}, "plasmonic_quality_−ε1/ε2_at_633_nm": 0.15, "colour_CIELAB": {"L*": 79, "a*": 0, "b*": 3, "C*": 3}, "sunlight_absorbed_by_an_opaque_piece_percent": 41, "daylight_through_a_10_nm_film_percent": 25, "width_of_hyperbolic_range_eV": 0.0, "absorption_of_a_small_sphere_in_water_um2_per_um3": {"400 to 700 nm": 17, "700 to 1350 nm": 5.5}, "mean_interband_ε2_from_800_to_2500_nm": 38}, "ground_state": {"method": "r²SCAN", "program": "our DFT code", "energy_above_hull_meV_per_atom": 0, "magnetic_order_without_4f_moments": "none"}, "notes_on_the_results": {"notes": ["The free electrons' plasma energy is 2.93 eV (2.8 along a, 3.2 along b and 2.8 along c). The plasmon is given for light polarised along b, where the crystal conducts best. That polarisation's ε₁ first rises through zero at 1.81 eV, but with an ε₂ of 14 that is too damped to count as a plasmon. The lowest zero that is sharp, or has little loss, is the plasmon at 12.26 eV.", "For light polarised along b, the ε₂ of the transitions between bands is already over 1 at 0.3 eV, the lowest energy that is looked at, so no onset is given. A clear window, in which it stays under 1 just above the plasmon, is looked for only where the plasmon lies under 5 eV.", "At 633 nm, by axis, ε is −9.9 + 18i along a, 2.3 + 14i along b and −1.2 + 26i along c. Depending on the polarisation, it reflects 65% along a, 45% along b and 59% along c, a contrast of 20 points.", "The absorption of a small sphere of it in water has no strong, clear peak between 0.5 and 5 eV, but rises to 78 μm² per μm³ by 5 eV. The sphere's plasmon needs ε₁ near −3.5 and a small ε₂.", "From 1.09 eV to 2.40 eV, ε₁ is negative for one polarisation and positive for another, and that is the widest of several such stretches. But to count as hyperbolic it has to be larger in size than ε₂ in both, and no such range is 0.05 eV wide. Within that stretch it comes nearest at 1.36 eV, where ε is 2.5 + 33i along a, −7.9 + 20i along b and 6.1 + 25i along c."]}, "run_times": {"this_property": ["Our DFT code, r²SCAN single point with independent-particle optics (16 atoms, 200 k-points, 151 empty bands): 32 min on 16 vCPUs (AMD EPYC)."]}}